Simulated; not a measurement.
{"formula": "Mg2ZnO3", "space_group": "Cc", "property": "effective masses", "method": {"name": "r²SCAN without spin–orbit coupling or phonons, as the bare bands' conductivity masses, averaged over each edge's carriers at 300 K", "program": "The DFT code and BoltzTraP2 26.3.1", "known_error": "We have no test on bands as narrow as its holes', whose masses depend strongly on the functional, and whose real carriers often hop as small polarons, while in our tests the electrons' masses of 12 semiconductors were 8% off HSE06's."}, "notes": ["A carrier's mass is the harmonic mean over directions.", "The distance to the next band is the least at one k-point, among the states within 0.1 eV of the edge.", "Coordinates of k are in the reciprocal axes of the conventional cell.", "The remaining notes are on the crystal's structure and ground state.", "The gap in r²SCAN is typically 20 to 30% too narrow, by our tests."], "caution": "The crystal's structure or ground state is in some doubt; see the notes after the results.", "values": {"electron_mass_mₑ": 0.34, "electron_masses_by_direction_mₑ": {"at 12° from the normal to the ab plane": 0.33, "across that direction": 0.34}, "electron_density_of_states_mass_mₑ": 0.33, "effective_density_of_conduction_states_at_300_K_per_cm3": 4.8e+18, "conduction_bottom_at": "Γ", "distance_to_the_next_conduction_band_eV": 4.69, "hole_mass_mₑ": 3.2, "hole_masses_by_direction_mₑ": {"normal to the ab plane": 1.4, "along a": 6.3, "along b": 28}, "hole_density_of_states_mass_mₑ": 7.2, "effective_density_of_valence_states_at_300_K_per_cm3": 4.9e+20, "valence_top_at": "zone-boundary point k = (0, 1, 0)", "distance_to_the_next_valence_band_eV": 0.01}, "structure": {"cell": {"a": 5.581, "b": 9.655, "c": 5.591, "beta": 109.63}, "sites": [["Mg", "4a", 0, 0.0829, 0], ["Mg", "4a", 0.0025, 0.251, 0.5004], ["Zn", "4a", 0.0031, 0.416, 0.0025], ["O", "4a", 0.3751, 0.0837, 0.1251], ["O", "4a", 0.3763, 0.2515, 0.6271], ["O", "4a", 0.3798, 0.4159, 0.1264]], "relaxed_in": "r²SCAN", "starting_structure": "a calculated one from the Alexandria database"}, "ground_state": {"method": "r²SCAN", "program": "dft", "energy_above_hull_meV_per_atom": 94, "magnetic_order": "none"}, "notes_on_the_results": {"notes": ["The remaining notes are on the crystal's structure and ground state.", "Another structure of this formula, one from the Materials Project in space group P-3m1, lies 60 meV per atom below the crystal."]}, "run_times": {"this_property": ["r²SCAN single point with band energies, 5 runs (12 atoms, 4×4×4 k-mesh): from 8 s (bands at 129 k-points) to 13 s (bands at 320 k-points) on 16 vCPUs (AMD EPYC), summing to 56 s.", "BoltzTraP2, band interpolation and Boltzmann transport (12 atoms, 6 bands, 649 irreducible k-points): 13 s on 4 vCPUs (Intel Xeon).", "Together these used 16 vCPU-minutes."]}}